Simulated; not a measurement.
{"material": "amorphous SiO₂/largely crystalline HfO₂ with an oxide layer of 50% Ba and 50% Sc", "family": "dipole layers between amorphous silica and largely crystalline hafnia", "design": {"dopant": "Sc", "codopant": "Ba", "share": 50}, "added_cations_1e14_per_cm2": {"Ba": 3.63, "Sc": 3.63}, "method": "Learned potentials made this structure. NEP89 quenched the two films, and PET-MAD relaxed them, and then, with every mass set to 25 u, melted the middle of the stack at 5000 K, held it at 3200 K for 4.5 ps, cooled it to 1400 K in 9 ps and then to 100 K, and relaxed it. r²SCAN at 500 eV (PAW, Γ point, dipole correction) then relaxed it for up to 12 steps, towards 0.12 eV/Å. Atoms tagged 0 stayed where the potentials put them, and those tagged 2 moved as one body. The undoped stacks' and crystalline oxides' values were calculated beforehand in the DFT code, with the same PAW files. A threshold shift is the vacuum step of a blank, which is the same stack with a layer of HfO₂, less this stack's.", "check_against_measurements": "This method missed its check: for six elements, differences between mean shifts were 0.32 V off, where 0.25 was allowed and predicting no change gives 0.44. That supports a large change's direction, and not its size. The other quantities are unchecked. No measured shift was compared for Ba. Measured with Sc alone, in other stacks: −0.05 V for a whole film of its oxide, with fixed charge taken out (Adachi et al., ECS Transactions 11(4), 157, 2007).", "limits": "There is no silicon channel, gate metal or fixed charge, and the layer was put at the interface by hand. The potentials have no explicit long-range electrostatics. PET-MAD's energies favour large dipoles more than r²SCAN's do, so it probably exaggerates differences between layers. The slab's free faces can set its gap. The melt's height is fixed by an assumed volume for each oxide, which the added thickness mostly repeats.", "note": "This is one small glass. Its step scatters from glass to glass by 0.6 to 1.2 V, depending on the layer, so only the mean of many is a prediction. A state's shares are as the DFT code divides it among the atoms, and another division would give other shares.", "zero_of_the_shifts": "The blank only adds HfO₂ to HfO₂, which should shift nothing, yet its vacuum step lies 0.26 ± 0.05 V from that of the stack with no layer, for an unknown cause. So the zero of these shifts is unsure by about that much, and those from the blank were mostly more negative than the measured ones.", "threshold_shift_of_all_cells_V": {"mean": -0.88, "standard_error": 0.081, "cells": 128, "mean_from_the_stack_with_no_layer": -0.615}, "r2SCAN": {"vacuum_step_hafnia_less_silica_eV": 0.313, "slab_gap_eV": 3.416, "highest_filled_state_shares": {"Si": 0.0, "O": 0.96, "Hf": 0.04, "Ba": 0.0, "Sc": 0.0}, "lowest_empty_state_shares": {"Si": 0.25, "O": 0.66, "Hf": 0.0, "Ba": 0.05, "Sc": 0.03}, "threshold_shift_V": -2.335, "largest_force_left_eV_per_angstrom": 0.085, "dopants": {"Ba": {"effective_coordination_number": 5.23, "oxygen_bond_angstrom": 2.727, "share_of_its_oxygens_on_Si": 0.8, "share_of_its_oxygens_on_Hf": 0.45}, "Sc": {"effective_coordination_number": 5.23, "oxygen_bond_angstrom": 2.077, "share_of_its_oxygens_on_Si": 0.76, "share_of_its_oxygens_on_Hf": 0.48}}, "Si_O_Si_bridges": 37, "oxygens_on_one_Si": 23, "O_O_bonds": 0}, "structure_from_the_learned_potentials": {"cell_angstrom": [10.5, 10.5, 29.0], "elements": "Si O Si O Si O Si Si O O O Si O Si O O O Si O O O O Si O Si O O O O Si O O O O O O Si Si Si Si Si O O O O O Si O O O O O O O O O Si O O O Si Si O O O Si O Si O O Si Si O O Hf Hf O O Hf O Hf O O O O Hf Hf O Hf O Hf O O Hf O O O O O Hf O Hf O O O O Hf O O O O Hf O O Hf O O Hf Hf O O Hf O Hf Hf O Hf O O O Hf O O O Hf O O O O O O Hf Hf O Ba O O O Sc O O O Sc Sc O Ba O O Ba O Sc Ba", "tags": "010100001111110111111101100110010010111010000111100000100001010011010010121221122121122112221112211121211111221211112211122212121221221222121222111111111111111111", "positions_angstrom": [[3.743, 9.258, 7.124], [3.466, 4.426, 10.052], [0.996, 9.025, 6.282], [1.783, 2.11, 11.138], [5.669, 6.847, 7.29], [3.729, 0.395, 7.337], [1.188, 6.043, 5.963], [9.689, 3.949, 5.731], [6.151, 9.469, 14.697], [1.061, 9.44, 14.921], [5.936, 4.63, 13.918], [9.004, 0.481, 11.999], [0.158, 7.828, 16.613], [1.511, 0.504, 11.489], [6.398, 7.084, 8.715], [7.928, 7.499, 10.75], [5.721, 1.844, 13.584], [5.729, 6.528, 17.823], [0.103, 4.516, 9.765], [8.886, 0.529, 10.372], [8.523, 5.416, 15.728], [3.661, 3.269, 12.966], [3.985, 4.706, 6.084], [8.154, 9.835, 12.777], [4.996, 3.239, 13.978], [5.349, 4.508, 5.158], [6.988, 3.467, 6.992], [8.318, 1.776, 12.641], [2.866, 0.557, 12.513], [10.188, 5.199, 8.397], [9.614, 4.097, 7.359], [6.876, 6.858, 14.849], [8.946, 6.193, 8.682], [3.477, 3.138, 6.323], [0.927, 6.574, 14.389], [4.702, 2.614, 8.404], [6.936, 5.082, 15.295], [8.617, 0.303, 8.806], [4.708, 3.354, 9.848], [4.295, 1.884, 7.02], [0.154, 5.435, 13.39], [2.595, 9.152, 5.974], [4.532, 5.652, 7.334], [8.241, 4.316, 5.026], [0.747, 9.041, 7.893], [6.036, 4.154, 10.259], [0.362, 7.961, 14.994], [8.375, 9.111, 8.614], [1.588, 7.307, 10.018], [8.18, 1.117, 5.988], [0.695, 7.567, 5.616], [9.844, 1.242, 7.997], [0.072, 10.287, 5.794], [0.232, 5.026, 5.145], [1.633, 9.964, 10.253], [2.716, 5.594, 5.559], [6.854, 4.629, 5.841], [5.634, 1.477, 6.207], [7.288, 1.22, 8.399], [7.312, 3.426, 15.622], [9.772, 1.103, 6.346], [5.668, 7.926, 14.317], [5.046, 8.304, 6.787], [3.22, 8.6, 8.517], [4.451, 2.051, 10.834], [8.019, 7.526, 9.16], [6.85, 6.189, 6.35], [1.725, 8.686, 9.209], [0.929, 5.877, 7.574], [10.278, 2.436, 5.547], [3.267, 2.094, 11.908], [7.044, 1.832, 6.902], [4.598, 9.974, 17.99], [3.042, 3.037, 21.961], [3.292, 2.932, 19.711], [1.793, 6.529, 23.548], [5.896, 4.784, 23.971], [5.922, 5.324, 16.658], [0.294, 8.154, 18.698], [0.646, 4.78, 23.974], [1.793, 3.032, 23.548], [9.491, 8.119, 20.227], [8.291, 3.031, 21.962], [4.363, 3.158, 15.435], [8.918, 1.293, 15.184], [9.705, 8.28, 22.443], [7.043, 3.032, 23.548], [0.096, 10.101, 18.065], [0.413, 1.565, 18.707], [0.649, 8.28, 23.968], [4.455, 8.284, 22.443], [5.57, 10.033, 22.158], [9.28, 3.007, 18.177], [3.197, 6.698, 19.812], [9.321, 8.153, 14.516], [0.648, 1.282, 23.97], [8.29, 6.535, 21.961], [4.447, 1.325, 20.35], [9.219, 6.551, 18.196], [3.584, 10.059, 19.708], [3.089, 4.785, 23.92], [8.195, 6.516, 19.934], [0.319, 6.528, 22.158], [2.068, 8.618, 19.435], [1.354, 6.267, 18.95], [8.377, 9.527, 16.664], [6.59, 10.092, 17.579], [0.114, 0.284, 12.262], [0.321, 3.032, 22.157], [3.04, 10.031, 21.96], [6.601, 3.404, 18.805], [9.706, 4.78, 22.444], [0.417, 1.702, 16.59], [9.226, 4.824, 20.249], [7.185, 0.738, 14.3], [9.302, 6.051, 12.727], [8.34, 1.285, 23.919], [1.792, 10.03, 23.545], [10.109, 10.427, 16.097], [9.734, 1.419, 20.284], [4.41, 8.247, 20.348], [9.706, 1.282, 22.444], [5.898, 1.282, 23.973], [7.042, 6.533, 23.546], [7.957, 2.441, 19.728], [3.09, 8.282, 23.918], [0.022, 4.774, 18.562], [3.09, 1.284, 23.913], [4.129, 6.646, 17.994], [8.337, 4.783, 23.916], [4.455, 4.783, 22.444], [6.239, 1.037, 16.262], [8.341, 8.282, 23.92], [8.29, 10.034, 21.962], [9.465, 3.353, 15.824], [5.569, 3.032, 22.159], [3.04, 6.532, 21.961], [5.898, 8.285, 23.97], [7.304, 0.696, 19.0], [0.317, 10.031, 22.158], [1.305, 3.411, 19.281], [4.458, 1.282, 22.442], [7.044, 10.032, 23.549], [5.569, 6.534, 22.156], [8.374, 3.923, 11.252], [0.418, 4.505, 16.683], [6.406, 6.176, 19.245], [4.19, 7.694, 14.835], [8.415, 7.424, 16.33], [6.039, 7.757, 12.734], [1.34, 5.172, 12.337], [3.898, 4.84, 20.297], [1.737, 5.335, 10.488], [8.112, 7.734, 12.765], [3.93, 3.226, 17.937], [2.922, 5.27, 16.015], [6.566, 7.861, 17.363], [10.26, 4.019, 14.103], [5.019, 6.486, 10.88], [2.243, 1.022, 19.2], [5.717, 2.988, 17.097], [3.634, 10.402, 15.355]]}, "structure_after_r2SCAN": {"cell_angstrom": [10.5, 10.5, 29.0], "elements": "Si O Si O Si O Si Si O O O Si O Si O O O Si O O O O Si O Si O O O O Si O O O O O O Si Si Si Si Si O O O O O Si O O O O O O O O O Si O O O Si Si O O O Si O Si O O Si Si O O Hf Hf O O Hf O Hf O O O O Hf Hf O Hf O Hf O O Hf O O O O O Hf O Hf O O O O Hf O O O O Hf O O Hf O O Hf Hf O O Hf O Hf Hf O Hf O O O Hf O O O Hf O O O O O O Hf Hf O Ba O O O Sc O O O Sc Sc O Ba O O Ba O Sc Ba", "tags": "010100001111110111111101100110010010111010000111100000100001010011010010121221122121122112221112211121211111221211112211122212121221221222121222111111111111111111", "positions_angstrom": [[3.743, 9.258, 7.124], [3.456, 4.396, 10.045], [0.996, 9.025, 6.282], [1.816, 2.054, 11.13], [5.669, 6.847, 7.29], [3.729, 0.395, 7.337], [1.188, 6.043, 5.963], [9.689, 3.949, 5.731], [6.194, 9.277, 14.685], [1.109, 9.24, 14.909], [6.0, 4.434, 13.931], [9.01, 0.397, 12.008], [0.169, 7.652, 16.609], [1.525, 0.459, 11.491], [6.398, 7.084, 8.715], [7.955, 7.501, 10.738], [5.716, 1.659, 13.577], [5.754, 6.341, 17.832], [0.087, 4.495, 9.756], [8.89, 0.49, 10.374], [8.562, 5.22, 15.725], [3.693, 3.158, 12.995], [3.985, 4.706, 6.084], [8.208, 9.709, 12.768], [5.033, 3.068, 13.996], [5.349, 4.508, 5.158], [6.988, 3.467, 6.992], [8.295, 1.67, 12.658], [2.895, 0.473, 12.479], [10.188, 5.199, 8.397], [9.614, 4.097, 7.359], [6.908, 6.668, 14.877], [8.946, 6.193, 8.682], [3.477, 3.138, 6.323], [0.94, 6.377, 14.399], [4.702, 2.614, 8.404], [6.974, 4.887, 15.312], [8.617, 0.293, 8.808], [4.706, 3.344, 9.856], [4.295, 1.884, 7.02], [0.165, 5.259, 13.392], [2.595, 9.152, 5.974], [4.532, 5.652, 7.334], [8.241, 4.316, 5.026], [0.747, 9.041, 7.893], [6.021, 4.171, 10.25], [0.391, 7.773, 14.996], [8.366, 9.111, 8.588], [1.582, 7.267, 9.991], [8.18, 1.117, 5.988], [0.695, 7.567, 5.616], [9.844, 1.242, 7.997], [0.072, 10.287, 5.794], [0.232, 5.026, 5.145], [1.628, 9.921, 10.251], [2.716, 5.594, 5.559], [6.854, 4.629, 5.841], [5.634, 1.477, 6.207], [7.288, 1.22, 8.399], [7.344, 3.225, 15.644], [9.772, 1.103, 6.346], [5.716, 7.732, 14.33], [5.046, 8.304, 6.787], [3.22, 8.6, 8.517], [4.475, 2.028, 10.823], [8.027, 7.526, 9.157], [6.85, 6.189, 6.35], [1.722, 8.659, 9.207], [0.929, 5.877, 7.574], [10.278, 2.436, 5.547], [3.298, 2.018, 11.908], [7.044, 1.832, 6.902], [4.625, 9.789, 17.995], [3.053, 2.84, 21.959], [3.3, 2.734, 19.722], [1.804, 6.332, 23.545], [5.907, 4.586, 23.969], [5.956, 5.134, 16.673], [0.321, 7.96, 18.71], [0.657, 4.582, 23.972], [1.804, 2.834, 23.545], [9.521, 7.902, 20.228], [8.302, 2.833, 21.959], [4.417, 2.974, 15.455], [8.947, 1.092, 15.176], [9.716, 8.082, 22.441], [7.054, 2.834, 23.546], [0.129, 9.896, 18.059], [0.441, 1.367, 18.693], [0.66, 8.082, 23.965], [4.466, 8.086, 22.441], [5.581, 9.836, 22.156], [9.312, 2.821, 18.137], [3.214, 6.502, 19.816], [9.353, 7.985, 14.514], [0.659, 1.084, 23.968], [8.301, 6.337, 21.958], [4.461, 1.13, 20.346], [9.241, 6.356, 18.189], [3.598, 9.865, 19.722], [3.1, 4.587, 23.917], [8.22, 6.302, 19.938], [0.33, 6.33, 22.156], [2.079, 8.421, 19.462], [1.391, 6.072, 18.905], [8.39, 9.345, 16.667], [6.618, 9.909, 17.602], [0.127, 0.244, 12.256], [0.332, 2.834, 22.155], [3.05, 9.833, 21.957], [6.67, 3.272, 18.807], [9.717, 4.582, 22.442], [0.451, 1.492, 16.574], [9.238, 4.602, 20.229], [7.192, 0.577, 14.329], [9.326, 5.895, 12.708], [8.351, 1.088, 23.917], [1.803, 9.832, 23.542], [10.136, 10.219, 16.095], [9.759, 1.24, 20.265], [4.428, 8.048, 20.343], [9.717, 1.085, 22.441], [5.908, 1.084, 23.97], [7.052, 6.335, 23.544], [8.004, 2.295, 19.739], [3.101, 8.084, 23.916], [0.049, 4.58, 18.548], [3.101, 1.086, 23.91], [4.153, 6.46, 17.992], [8.348, 4.585, 23.914], [4.466, 4.585, 22.442], [6.262, 0.836, 16.26], [8.352, 8.085, 23.917], [8.301, 9.836, 21.96], [9.501, 3.145, 15.83], [5.58, 2.835, 22.157], [3.051, 6.335, 21.958], [5.909, 8.087, 23.968], [7.312, 0.561, 18.983], [0.328, 9.833, 22.155], [1.33, 3.216, 19.26], [4.469, 1.084, 22.44], [7.055, 9.834, 23.546], [5.58, 6.336, 22.154], [8.335, 3.817, 11.283], [0.454, 4.302, 16.669], [6.427, 6.001, 19.254], [4.231, 7.501, 14.821], [8.439, 7.227, 16.349], [6.108, 7.562, 12.748], [1.349, 5.028, 12.322], [3.914, 4.643, 20.288], [1.728, 5.28, 10.488], [8.168, 7.606, 12.77], [3.97, 3.03, 17.952], [2.955, 5.05, 16.066], [6.584, 7.678, 17.366], [10.265, 3.838, 14.077], [4.991, 6.521, 10.855], [2.263, 0.82, 19.189], [5.761, 2.791, 17.133], [3.673, 10.202, 15.428]]}, "run_times": ["melt and quench of 2 cells with the learned potential PET-MAD, 64 runs (162 atoms): 1,989 to 7,762 s each on 4 vCPUs (AMD EPYC, Intel Xeon).", "r²SCAN relaxation, 128 runs (162 atoms): 109 to 644 s each on 16 vCPUs (AMD EPYC, Intel Xeon).", "HSE06 single point, 4 runs (162 atoms): 524 to 730 s each on 16 vCPUs (AMD EPYC)."]}